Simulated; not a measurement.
{"formula": "Sc4Bi3Se", "space_group": "Cmmm", "property": "plasma frequency and Fermi velocity", "method": {"name": "r²SCAN+rVV10", "program": "The DFT code and BoltzTraP2 26.3.1", "known_error": "In our tests on 28 metals, its plasma frequencies missed the measured ones by 13% in the median and were mostly too high, most of all in the magnets Fe and FeSn, at 1.7 and 2.6 times the measured."}, "notes": ["BoltzTraP2 interpolated the bands from 432 irreducible k-points. The sums over the Fermi surface are at 300 K, without spin–orbit coupling. The plasma frequency is Drude's, unscreened. All electrons are taken to have one mean free path λ, which isn't calculated. Correlations that make electrons heavier are left out."], "values": {"plasma_frequency_eV": 3.3, "rms_fermi_velocity_1e5_m_per_s": 5.63, "resistivity_times_mean_free_path_1e-16_ohm_m2": 25.6, "lowest_plasma_frequency_eV": 3.19, "highest_plasma_frequency_eV": 3.42, "resistivity_times_mean_free_path_along_best_axis_1e-16_ohm_m2": 24.1, "resistivity_times_mean_free_path_along_worst_axis_1e-16_ohm_m2": 26.6}, "structure": {"cell": {"a": 8.296, "b": 11.714, "c": 4.135}, "sites": [["Sc", "4g", 0.2391, 0, 0], ["Sc", "4j", 0, 0.2432, 0.5], ["Bi", "2c", 0.5, 0, 0.5], ["Bi", "4e", 0.25, 0.25, 0], ["Se", "2d", 0, 0, 0.5]], "relaxed_in": "r²SCAN+rVV10", "starting_structure": "a calculated one from the Alexandria database"}, "ground_state": {"method": "r²SCAN+rVV10", "program": "dft", "energy_above_hull_meV_per_atom": 38, "magnetic_order": "none"}, "notes_on_the_results": {"notes": ["The plasma frequency is 3.42 eV along c, 3.29 along b and 3.19 along a, with a root mean square of 3.30.", "The resistivity times λ is 24.1 × 10⁻¹⁶ Ω m² along c, 26.3 along b and 26.6 along a, with a harmonic mean of 25.6."]}, "run_times": {"this_property": ["r²SCAN+rVV10 single point with band energies, 5 runs (8 atoms, 240 k-points): from 7 s (bands at 74 k-points) to 18 s (bands at 432 k-points) on 16 vCPUs (AMD EPYC), summing to 65 s.", "BoltzTraP2, band interpolation and Boltzmann transport, 3 runs (8 atoms, 6 bands): from 3 s (74 irreducible k-points) to 4 s (185 irreducible k-points) on 4 vCPUs (Intel Xeon), summing to 10 s.", "Together these used 18 vCPU-minutes."]}}